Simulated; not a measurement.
{"formula": "CsAg4Mn3Cl12", "space_group": "R32", "property": "magnetic ground state among collinear orders", "method": {"name": "r²SCAN+U+rVV10 (U = 1.7 eV on Mn)", "program": "dft", "known_error": "On oxides and halides with a U in our tests, it told rightly whether a magnet has a net moment or is an antiferromagnet in 158 of 184, missed measured ordered moments by 0.3 μB on average, and gave an order to 10 of 11 that really have none. Its competing phases and elements may have used any of our builds. Put on one zero, their energies agreed within 0.13 meV per atom in nine of ten, but about one magnetic run in fifty ended in another state."}, "notes": ["The moments are spins alone, and a site's is that within a sphere whose radius is about 0.4 of its atom's shortest bond.", "A label such as Ag2 counts that element's sites, in the structure's order.", "The polarisation is averaged over about 0.1 eV."], "caution": "Some of these results are doubtful; see the notes after them.", "structure": {"cell": {"a": 14.553, "c": 8.617}, "sites": [["Cs", "3a", 0, 0, 0], ["Ag", "3b", 0, 0, 0.5], ["Ag", "9e", 0.4276, 0, 0.5], ["Mn", "9d", 0.5698, 0, 0], ["Cl", "9e", 0.6006, 0, 0.5], ["Cl", "9e", 0.8311, 0, 0.5], ["Cl", "18f", 0.0831, 0.249, 0.1634]], "relaxed_in": "r²SCAN+U+rVV10 (U = 1.7 eV on Mn)", "starting_structure": "a calculated one from the Alexandria database"}, "values": {"magnetic_order": "ferromagnetic", "kind_of_order_is_decided_in_this_method": true, "net_moment_μB_per_formula_unit": 14.0, "magnetisation_T": 0.31, "site_moments_μB": {"Ag2": -0.04, "Mn": 4.31, "Cl2": 0.05}, "spin_polarisation_at_fermi_level_percent": 100, "whole_band_gap_of_the_insulating_spin_eV": 3.72, "list_of_orders": [{"order": "parallel spins", "energy_meV_per_magnetic_atom": 0}, {"order": "spins opposed in 2/3 of the Mn–Mn pairs at 3.77 Å, none at 6.62 Å and 2/3 at 7.49 Å", "energy_meV_per_magnetic_atom": 13.7}, {"order": "spins opposed in none of the Mn–Mn pairs at 3.77 Å, 2/3 at 6.62 Å and 2/3 at 7.49 Å", "energy_meV_per_magnetic_atom": 14.4}, {"order": "spins opposed in all of the Mn–Mn pairs at 3.77 Å, all at 6.62 Å and none at 7.49 Å", "energy_meV_per_magnetic_atom": 17.4}]}, "ground_state": {"method": "r²SCAN+U+rVV10", "program": "dft", "energy_above_hull_meV_per_atom": 98}, "notes_on_the_results": {"notes": ["By their coarse meshes of k-points, the list's energies can be several meV off.", "The crystal's relaxation moved far from the starting structure.", "This is the lowest state found from 18 collinear starts. The list's distances and energies, per Mn, are from rougher runs with fewer k-points, on the structure relaxed from parallel spins. With the full k-points, and relaxed only where that promised a gain, the best other state lies 13.0 meV per Mn higher. The list leaves out further states, from +18.8 up.", "The electrons with a U may settle in several states, and this is the lowest that a search found in this cell.", "The ground state's Fermi level lies about 0.1 eV below a gap of about 2.9 eV, with 1 hole between them for every 20 atoms. A functional without exact exchange, or a high symmetry, can spread out a carrier that the real crystal traps. It is a half-metal, with its gap in the minority spin.", "The crystal comes out as a metal with its U, which suits insulators: a U favours moments, and an order of charges or orbitals that would open a gap can be missed."]}}